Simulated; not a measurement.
{"formula": "Mo2CrRh9", "space_group": "P4/mmm", "property": "orbital make-up of the electronic states", "method": {"name": "r²SCAN, with Löwdin's projections of the states", "program": "our DFT code", "known_error": "In our tests on 61 crystals, our DFT code and VASP agreed within 0.05 eV on a centre and 1 point on a share nine times in ten, but another choice of orbitals often changes a share by 10 to 60% of itself, and typically moves a centre by 0.1 eV, or by 0.3 for an early metal's d and 0.7 for a metal's p."}, "notes": ["Our DFT code projects the states on free atoms' orbitals, made orthogonal by Löwdin's method, and our own script averages over energy, so counts and shares are approximate.", "A shell's centre is the mean energy of the middle 80% of its filled states, over all its element's atoms, and its marks are the means around their 10% and 90% points. Its count includes its share of the bonds, so a formally empty shell has one too.", "Energies are from the Fermi level, and states are counted down to −12 eV, or −17 for Mo 4d and Cr 3d. A shell may have gaps between its marks, so its centre is a mean and needn't be a level. Weight in a distant band can pull a mark far out, and the centre too.", "Densities of states are of both spins, and are converged to about 5%, except beside narrow peaks and in dips. Those at the Fermi level are averaged over about 0.1 eV, so beside a steep edge they take in its tail.", "The rest of the states lies in shells that aren't named, such as most elements' outer s, or in no orbital, as between the atoms. Most metals' empty p shells aren't projected on, so their neighbours' counts and shares take in part of that weight.", "The remaining notes are on the crystal's structure and ground state.", "r²SCAN puts the magnetic metals Cr, Fe and Co too low in energy beside many of their compounds, so one that has been made can seem unstable, most of all where that element is among its competing phases.", "r²SCAN can give a metal moments that are too large, or that the real one lacks, and can choose the wrong order."], "caution": "The crystal's structure or ground state is in some doubt; see the notes after the results.", "structure": {"cell": {"a": 3.823, "c": 11.44}, "sites": [["Mo", "2g", 0, 0, 0.328], ["Cr", "1a", 0, 0, 0], ["Rh", "1c", 0.5, 0.5, 0], ["Rh", "2e", 0, 0.5, 0.5], ["Rh", "2h", 0.5, 0.5, 0.3344], ["Rh", "4i", 0, 0.5, 0.1692]], "relaxed_in": "r²SCAN", "starting_structure": "a calculated one from the Alexandria database"}, "values": {"filled_shells": {"Mo 4d": {"electrons_per_atom": 5.0, "centre_eV": -3.41, "lower_mark_eV": -5.7, "upper_mark_eV": -0.8}, "Cr 3d": {"electrons_per_atom": 4.8, "centre_eV": -1.99, "lower_mark_eV": -4.6, "upper_mark_eV": -0.3}, "Rh 4d": {"electrons_per_atom": 8.2, "centre_eV": -3.18, "lower_mark_eV": -5.4, "upper_mark_eV": -0.9}}, "states_at_the_fermi_level_per_eV_per_atom": 0.74, "mean_states_per_eV_per_atom_in_ranges_from_the_fermi_level": {"−1.5 to 0 eV": 1.07, "−0.3 to 0 eV": 0.81, "0 to 0.3 eV": 0.77, "0 to 1.5 eV": 1.0}, "shares_at_the_fermi_level_percent": {"Rh 4d": 65, "Cr 3d": 14, "Mo 4d": 13, "the rest": 8}, "states_at_the_fermi_level_per_eV_per_atom_of_its_element": {"Mo 4d": 0.59, "Cr 3d": 1.25, "Rh 4d": 0.64}}, "ground_state": {"method": "r²SCAN", "program": "our DFT code", "energy_above_hull_meV_per_atom": 23, "magnetic_order": "ferromagnetic", "kind_of_order_is_decided_in_this_method": false}, "notes_on_the_results": {"notes": ["Within 1.5 eV of the Fermi level the density of states, per eV and atom and averaged over about 0.1 eV, is highest (1.55) at −1.45 eV. Within 1.5 eV of the Fermi level it is lowest (0.71) at +0.05 eV.", "The remaining notes are on the crystal's structure and ground state.", "The magnetic order is undecided, since the lowest states are too close to rank with confidence."]}, "run_times": {"this_property": ["Our DFT code, r²SCAN single point with density of states (12 atoms, 243 k-points, 1,734-point k-mesh for the density of states, spin-polarised): 48 s on 16 vCPUs (Intel Xeon)."]}}